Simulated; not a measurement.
{"series": "on α-cristobalite SiO₂(101) with 4.9 single silanols per nm²: first a precursor of Zr binds at O–H and loses NMe₂ as HNMe₂; and in this step the radical OH replaces the grafted group's NMe₂, which leaves as a radical", "what_changes": "the rest of the precursor", "about": "These values are gathered from the members' own records, and the series may have further members that aren't given here. A pair of members is compared in the methods that have both. The methods disagree on it if two put it in opposite orders, each by more than any stated margin, and it's otherwise too close to tell if one is within that margin. Signs are counted likewise. A percentage is null where the mean size is within the margin. Agreement between methods doesn't show that they're right.", "quantities": [{"quantity": "the reaction energy, in eV", "methods_and_checks": ["Plane-wave PAW DFT on slabs in the DFT code, with no zero-point terms. A learned potential proposed the structures, r²SCAN+rVV10 converged them, and any other method is a single point on those. This sort of step hasn't been checked against measurements. Where 17 of our saddles' energies from the gas were set against experiments, mostly for small molecules on silicon and metals, r²SCAN+rVV10 was off by 0.38 eV on average (70% of their mean size), and too low in 16. On the same structures the error was 0.30 eV (55%) in rev-vdW-DF2, 0.28 eV (51%) in RPBE. RPBE has no dispersion term, so can put a state that dispersion binds, as it does a large adsorbed molecule, far too high. The methods' agreement is therefore also counted without it."], "members": [{"member": "Zr(NMe₂)₄", "note": "Its own record lists a doubt. It counts from a metastable form of the surface, which other members may not.", "r²SCAN+rVV10": -1.77, "HSE06-D3(BJ)": -1.64, "rev-vdW-DF2": -1.77, "RPBE": -2.12, "ωB97M-V": -1.66}, {"member": "ZrCp(NMe₂)₃", "r²SCAN+rVV10": -1.69, "HSE06-D3(BJ)": -1.6, "rev-vdW-DF2": -1.7, "RPBE": -2.05, "ωB97M-V": -1.6}], "agreement": {"margin": 0.03, "all methods but RPBE": {"on_each_member's_sign": {"agree": 2, "disagree": 0}, "on_each_pair's_order": {"agree": 1, "disagree": 0}}, "all methods": {"on_each_member's_sign": {"agree": 2, "disagree": 0}, "on_each_pair's_order": {"agree": 1, "disagree": 0}}, "HSE06-D3(BJ) against r²SCAN+rVV10": {"on_each_member's_sign": {"agree": 2, "disagree": 0}, "on_each_pair's_order": {"agree": 1, "disagree": 0}, "mean_difference": 0.11, "mean_absolute_difference_as_percent_of_the_mean_size": 6.4, "mean_absolute_difference_in_changes_between_members_as_percent_of_their_mean_size": 50.0}, "rev-vdW-DF2 against r²SCAN+rVV10": {"on_each_member's_sign": {"agree": 2, "disagree": 0}, "on_each_pair's_order": {"agree": 1, "disagree": 0}, "mean_difference": -0.005, "mean_absolute_difference_as_percent_of_the_mean_size": 0.3, "mean_absolute_difference_in_changes_between_members_as_percent_of_their_mean_size": 12.5}, "ωB97M-V against r²SCAN+rVV10": {"on_each_member's_sign": {"agree": 2, "disagree": 0}, "on_each_pair's_order": {"agree": 1, "disagree": 0}, "mean_difference": 0.1, "mean_absolute_difference_as_percent_of_the_mean_size": 5.8, "mean_absolute_difference_in_changes_between_members_as_percent_of_their_mean_size": 25.0}, "RPBE against r²SCAN+rVV10": {"on_each_member's_sign": {"agree": 2, "disagree": 0}, "on_each_pair's_order": {"agree": 1, "disagree": 0}, "mean_difference": -0.355, "mean_absolute_difference_as_percent_of_the_mean_size": 20.5, "mean_absolute_difference_in_changes_between_members_as_percent_of_their_mean_size": 12.5}}}]}